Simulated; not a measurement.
{"formula": "Co4IrGa5", "space_group": "P4/mmm", "property": "orbital make-up of the electronic states", "method": {"name": "r²SCAN, with Löwdin's projections of the states", "program": "our DFT code", "known_error": "In our tests on 61 crystals, our DFT code and VASP agreed within 0.05 eV on a centre and 1 point on a share nine times in ten, but another choice of orbitals often changes a share by 10 to 60% of itself, and typically moves a centre by 0.1 eV, or by 0.3 for an early metal's d and 0.7 for a metal's p."}, "notes": ["Our DFT code projects the states on free atoms' orbitals, made orthogonal by Löwdin's method, and our own script averages over energy, so counts and shares are approximate.", "A shell's centre is the mean energy of the middle 80% of its filled states, over all its element's atoms, and its marks are the means around their 10% and 90% points. Its count includes its share of the bonds, so a formally empty shell has one too.", "Energies are from the Fermi level, and states are counted down to −12 eV, or −17 for Ga 4s and Ga 4p. A shell may have gaps between its marks, so its centre is a mean and needn't be a level. Weight in a distant band can pull a mark far out, and the centre too.", "Densities of states are of both spins, and are converged to about 5%, except beside narrow peaks and in dips. Those at the Fermi level are averaged over about 0.1 eV, so beside a steep edge they take in its tail.", "The rest of the states lies in shells that aren't named, such as most elements' outer s, or in no orbital, as between the atoms. Most metals' empty p shells aren't projected on, so their neighbours' counts and shares take in part of that weight.", "These states are calculated without spin–orbit coupling, which would split Ir 5d.", "The remaining notes are on the crystal's structure and ground state.", "r²SCAN puts the magnetic metals Cr, Fe and Co too low in energy beside many of their compounds, so one that has been made can seem unstable, most of all where that element is among its competing phases.", "r²SCAN can give a metal moments that are too large, or that the real one lacks, and can choose the wrong order."], "values": {"filled_shells": {"Co 3d": {"electrons_per_atom": 8.0, "centre_eV": -1.84, "lower_mark_eV": -3.9, "upper_mark_eV": -0.8}, "Ir 5d": {"electrons_per_atom": 8.1, "centre_eV": -3.39, "lower_mark_eV": -6.4, "upper_mark_eV": -1.3}, "Ga 4s": {"electrons_per_atom": 1.0, "centre_eV": -7.98, "lower_mark_eV": -11.0, "upper_mark_eV": -4.5}, "Ga 4p": {"electrons_per_atom": 2.3, "centre_eV": -4.79, "lower_mark_eV": -9.4, "upper_mark_eV": -1.6}}, "states_at_the_fermi_level_per_eV_per_atom": 0.28, "mean_states_per_eV_per_atom_in_ranges_from_the_fermi_level": {"−1.5 to 0 eV": 1.09, "−0.3 to 0 eV": 0.31, "0 to 0.3 eV": 0.25, "0 to 1.5 eV": 0.44}, "shares_at_the_fermi_level_percent": {"Co 3d": 64, "Ga 4p": 19, "Ir 5d": 8, "Ga 4s": 2, "the rest": 8}, "states_at_the_fermi_level_per_eV_per_atom_of_its_element": {"Co 3d": 0.44, "Ir 5d": 0.21, "Ga 4s": 0.012, "Ga 4p": 0.1}}, "structure": {"cell": {"a": 2.922, "c": 14.192}, "sites": [["Co", "2g", 0, 0, 0.2071], ["Co", "2g", 0, 0, 0.4023], ["Ir", "1a", 0, 0, 0], ["Ga", "1d", 0.5, 0.5, 0.5], ["Ga", "2h", 0.5, 0.5, 0.1116], ["Ga", "2h", 0.5, 0.5, 0.3051]], "relaxed_in": "r²SCAN", "starting_structure": "a calculated one from the Alexandria database"}, "ground_state": {"method": "r²SCAN", "program": "our DFT code", "energy_above_hull_meV_per_atom": 26, "magnetic_order": "antiferromagnetic"}, "notes_on_the_results": {"notes": ["Within 1.5 eV of the Fermi level the density of states, per eV and atom and averaged over about 0.1 eV, is highest (2.02) at the lower end of that range. Within 1.5 eV of the Fermi level it is lowest (0.24) at +0.25 eV."]}, "run_times": {"this_property": ["Our DFT code, r²SCAN single point with density of states (10 atoms, 432 k-points, 2,420-point k-mesh for the density of states, spin-polarised): 1.7 min on 16 vCPUs (AMD EPYC)."]}}